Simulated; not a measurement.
{"formula": "GaV4Te8", "space_group": "F-43m", "property": "band gap", "method": {"name": "HSE06, without phonons or spin–orbit coupling", "program": "dft", "known_error": "In our tests HSE06 and r²SCAN disagreed on which magnets are half-metals, as on Co₂MnSi and Co₂FeSi, and we have no test of one spin's gap against measurement."}, "notes": ["HSE06 exaggerates a metal's splitting of the spins, and can make a half-metal of one that really has no such gap, or no moments.", "The calculation keeps the crystal's symmetry, so it could miss a gap that needs orbitals or charges to order, or atoms to pair.", "The remaining notes are on the crystal's structure and ground state.", "r²SCAN+rVV10 can give a metal moments that are too large, or that the real one lacks, and can choose the wrong order."], "caution": "The crystal's structure or ground state is in some doubt; see the notes after the results.", "values": {"band_gap_eV": 0.0, "gap_of_one_spin_eV": 0.73}, "structure": {"cell": {"a": 11.08}, "sites": [["Ga", "4a", 0, 0, 0], ["V", "16e", 0.3917, 0.3917, 0.3917], ["Te", "16e", 0.1367, 0.1367, 0.1367], ["Te", "16e", 0.6302, 0.6302, 0.6302]], "relaxed_in": "r²SCAN+rVV10", "starting_structure": "a calculated one, made by putting other elements into a structure from the Materials Project or the Crystallography Open Database and relaxing it with the learned potential PET-OMat"}, "ground_state": {"method": "r²SCAN+rVV10", "program": "dft", "energy_above_hull_meV_per_atom": 14, "band_gap_eV": 0.0, "band_gap_with_spin_orbit_eV": 0.0, "magnetic_order": "ferromagnetic"}, "notes_on_the_results": {"notes": ["The bands touch, cross or nearly do, so any gap is under 0.05 eV.", "The band edges aren't followed once the gap has closed, so how far the bands overlap or have crossed is unknown.", "It is a half-metal in HSE06: the majority spin has a gap of 0.73 eV, with the Fermi level about 0.5 eV above the gap's lower edge.", "In r²SCAN+rVV10 it only just counts as one.", "The remaining notes are on the crystal's structure and ground state.", "A distortion to a lower symmetry strains the crystal by up to 0.8% and shifts atoms by up to 0.05 Å, which is averaged out in the structure that is given.", "The ground state's bands, in r²SCAN+rVV10, touch or overlap only slightly, and that functional can close a real gap."]}, "run_times": {"this_property": ["HSE06 single point with band energies (13 atoms, 50 k-points, bands at 7 k-points, spin-polarised): 3.0 min on 16 vCPUs (AMD EPYC).", "HSE06 single point with band energies (13 atoms, 50 k-points, bands at 7 k-points, spin-polarised): 2.2 min on 32 vCPUs (AMD EPYC).", "PBEsol+U single point, 7 runs (13 atoms, 2×2×2 k-mesh, spin-polarised): 10 to 25 s each on 4 vCPUs (AMD EPYC), summing to 1.9 min.", "PBEsol+U search for the lowest filling of the orbitals (13 atoms, 2×2×2 k-mesh, spin-polarised, light settings): 4.6 min on 4 vCPUs (AMD EPYC).", "Together these used 2.4 vCPU-hours."]}}